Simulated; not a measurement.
{"material": "amorphous SiO₂/largely crystalline HfO₂ with an oxide layer of 50% Yb and 50% Zr, at 3.6×10¹⁴ cations/cm²", "family": "thinner and thicker dipole layers between amorphous silica and largely crystalline hafnia", "design": {"dopant": "Zr", "codopant": "Yb", "share": 50, "cations": 4}, "added_cations_1e14_per_cm2": {"Yb": 1.81, "Zr": 1.81}, "method": "Learned potentials made this structure. NEP89 quenched the two films, and PET-MAD relaxed them, and then, with every mass set to 25 u, melted the middle of the stack at 5000 K, held it at 3200 K for 4.5 ps, cooled it to 1400 K in 9 ps and then to 100 K, and relaxed it. r²SCAN in VASP at 420 eV (PAW, Γ point, dipole correction) then relaxed it for up to 12 steps, towards 0.12 eV/Å. Atoms tagged 0 stayed where the potentials put them, and those tagged 2 moved as one body. A threshold shift is the vacuum step of a blank, which is the same stack with a layer of HfO₂, less this stack's. The learned potential is poor for open 4f shells, so it melted Lu in place of Yb, and only the DFT relaxation tells the two apart. There Yb is trivalent, with its 4f electrons held in the core, so their levels are left out of the gap. Our DFT code has no PAW file of Eu, Gd or Yb with 4f in the core, so VASP calculated these cells. The undoped ones are our DFT code's. The blank's layer has as many cations as this one. What HSE06 adds to the blank is taken from a blank with eight. No cell was tested for whether bonds still join the silica to the hafnia.", "check_against_measurements": "At this dose the method failed its check. With La, Al and Y, mean shifts from the blank were 0.165 V off, where predicting no shift gives 0.166, though the three came out in the measured order. From the stack with no layer, which wasn't the check's zero, they were 0.05 V off. The measured values were interpolated or scaled from other doses, and the other elements and quantities are unchecked at this one. No measured shift was compared for Yb. No measured shift was compared for Zr.", "limits": "There is no silicon channel, gate metal or fixed charge, and the layer was put at the interface by hand. The potentials have no explicit long-range electrostatics. PET-MAD's energies favour large dipoles more than r²SCAN's do, so it probably exaggerates differences between layers. The slab's free faces can set its gap. The melt's height is fixed by an assumed volume for each oxide, which the added thickness mostly repeats.", "note": "This is one small glass. Its step scatters from glass to glass by 0.6 to 1.2 V, depending on the layer, so only the mean of many is a prediction. A state's shares are of its weight inside VASP's PAW spheres, and another division would give other shares.", "zero_of_the_shifts": "The blank only adds HfO₂ to HfO₂, which should shift nothing, yet its vacuum step lies 0.21 ± 0.05 V from that of the stack with no layer, for an unknown cause. So the zero of these shifts is unsure by about that much, and those from the blank were mostly more negative than the measured ones. This layer's mean shift is negative from the blank and positive from the stack with no layer, so the calculation doesn't show which way it moves a threshold.", "threshold_shift_of_all_cells_V": {"mean": -0.121, "standard_error": 0.069, "cells": 128, "mean_from_the_stack_with_no_layer": 0.092}, "r2SCAN": {"vacuum_step_hafnia_less_silica_eV": -1.659, "slab_gap_eV": 4.308, "highest_filled_state_shares": {"O": 0.92, "Si": 0.0, "Hf": 0.07, "Zr": 0.01, "Yb": 0.0}, "lowest_empty_state_shares": {"O": 0.14, "Si": 0.0, "Hf": 0.83, "Zr": 0.03, "Yb": 0.0}, "threshold_shift_V": 0.742, "largest_force_left_eV_per_angstrom": 0.596, "dopants": {"Yb": {"effective_coordination_number": 6.33, "oxygen_bond_angstrom": 2.251, "share_of_its_oxygens_on_Si": 0.18, "share_of_its_oxygens_on_Hf": 1.0}, "Zr": {"effective_coordination_number": 5.38, "oxygen_bond_angstrom": 2.113, "share_of_its_oxygens_on_Si": 0.36, "share_of_its_oxygens_on_Hf": 0.91}}, "Si_O_Si_bridges": 44, "oxygens_on_one_Si": 8, "O_O_bonds": 0}, "structure_from_the_learned_potentials": {"cell_angstrom": [10.5, 10.5, 28.0], "elements": "O Si O O O O O O Si Si O O O Si O O O Si O O Si O O O Si Si O Si Si Si Si O O O O O O Si Si O Si O Si O O O O O Si Si O O O Si O O O Si O O Si O Si O O Si Si O O O O O Hf O O O Hf O O O O O O O O O Hf O Hf O O O O O O O Hf O O O O O Hf O Hf O O O Hf O Hf Hf Hf O O O Hf O Hf Hf O O O Hf Hf O Hf O Hf O O Hf O O O Hf O Hf Hf Hf O Hf O O O O Zr O Zr Yb Yb O O O O", "tags": "11000011000111110101000110110001100010001001010111000100100101010110100021211122221122221212212211122111121222221212111121122122212211111212211111111111111", "positions_angstrom": [[8.091, 5.186, 14.276], [0.658, 1.342, 9.519], [7.84, 9.416, 5.93], [8.157, 5.403, 7.72], [1.144, 0.239, 6.177], [3.814, 4.537, 5.918], [7.147, 8.582, 10.246], [6.889, 0.85, 9.905], [5.002, 1.686, 6.453], [2.759, 5.348, 6.88], [5.724, 2.92, 5.707], [2.107, 2.269, 12.745], [4.917, 9.88, 10.634], [1.844, 0.745, 12.186], [6.456, 4.594, 12.358], [8.285, 9.094, 12.499], [7.448, 3.324, 9.228], [7.992, 5.155, 12.671], [1.737, 1.59, 8.299], [0.559, 0.051, 12.862], [8.158, 5.497, 6.092], [0.932, 2.723, 5.979], [3.029, 6.828, 6.299], [9.57, 4.951, 9.957], [8.343, 8.094, 11.221], [9.995, 9.21, 8.983], [9.725, 8.455, 10.413], [10.29, 4.018, 11.107], [6.322, 9.556, 6.496], [4.019, 7.942, 6.914], [8.679, 4.283, 8.77], [5.119, 5.54, 10.318], [8.218, 6.569, 11.816], [1.177, 5.092, 6.779], [6.14, 9.698, 8.114], [0.122, 8.522, 5.934], [3.51, 7.749, 16.92], [4.744, 5.787, 8.776], [5.435, 4.437, 6.161], [9.903, 0.354, 9.032], [5.19, 4.288, 11.371], [5.652, 0.36, 5.836], [0.051, 3.935, 6.557], [3.926, 4.186, 12.433], [9.838, 3.474, 7.952], [5.276, 2.924, 10.497], [8.956, 8.503, 7.97], [1.645, 0.656, 10.59], [7.947, 8.929, 14.05], [6.246, 2.238, 9.368], [4.578, 7.365, 8.351], [5.369, 8.294, 6.082], [9.338, 4.465, 5.603], [4.631, 9.956, 12.254], [8.583, 6.984, 5.692], [2.973, 9.179, 6.824], [0.028, 2.587, 10.373], [1.333, 9.26, 6.781], [5.412, 1.902, 7.998], [1.202, 4.5, 11.797], [9.041, 8.372, 6.348], [3.033, 10.187, 12.515], [1.845, 1.586, 6.679], [9.118, 4.051, 12.234], [5.596, 4.886, 7.723], [2.309, 3.894, 12.868], [6.264, 9.844, 9.725], [3.397, 1.702, 6.27], [7.299, 7.483, 14.424], [3.217, 5.222, 8.463], [0.969, 8.95, 8.338], [6.674, 5.241, 5.463], [6.48, 7.839, 22.111], [1.856, 1.074, 17.955], [10.436, 6.1, 22.484], [1.593, 7.612, 14.832], [5.517, 0.849, 18.441], [9.24, 0.881, 16.819], [2.378, 9.597, 22.532], [5.183, 9.588, 22.481], [2.697, 4.341, 20.708], [10.477, 4.352, 20.521], [3.924, 9.62, 18.829], [6.286, 4.813, 16.636], [2.379, 6.091, 22.526], [7.952, 0.842, 20.72], [6.478, 0.84, 22.108], [7.624, 9.593, 22.537], [10.341, 4.429, 18.245], [10.483, 0.844, 20.524], [6.84, 9.84, 14.793], [10.429, 2.604, 22.475], [2.702, 0.842, 20.716], [1.063, 6.198, 17.496], [5.233, 7.834, 20.523], [7.955, 7.846, 20.727], [2.804, 9.795, 16.977], [4.364, 6.178, 14.844], [5.053, 8.527, 12.907], [5.226, 4.338, 20.515], [2.372, 2.596, 22.526], [3.83, 2.472, 15.064], [0.724, 9.384, 14.411], [9.523, 2.594, 18.817], [2.808, 2.548, 16.932], [10.485, 7.858, 20.532], [8.945, 4.561, 16.831], [7.949, 4.348, 20.715], [3.817, 6.091, 20.998], [7.62, 2.593, 22.526], [9.067, 6.096, 21.011], [1.229, 4.345, 22.104], [2.414, 6.178, 15.87], [5.232, 0.835, 20.52], [9.256, 9.544, 18.861], [5.182, 6.084, 22.476], [5.075, 7.952, 18.348], [9.306, 9.225, 14.884], [10.347, 7.695, 18.326], [7.805, 6.115, 16.039], [5.178, 2.592, 22.473], [8.984, 7.568, 16.869], [9.316, 6.059, 19.0], [1.235, 7.846, 22.114], [1.229, 0.845, 22.109], [4.47, 6.094, 18.91], [3.818, 9.592, 21.003], [7.625, 6.089, 22.535], [9.062, 2.597, 21.001], [3.786, 4.415, 16.775], [10.434, 9.604, 22.495], [3.813, 2.592, 20.997], [6.408, 2.762, 15.001], [6.635, 0.827, 16.729], [6.445, 9.539, 18.542], [5.36, 0.938, 15.026], [6.528, 2.708, 18.459], [6.475, 4.341, 22.103], [10.46, 0.7, 18.352], [9.071, 9.597, 21.015], [2.703, 7.844, 20.719], [5.195, 4.284, 18.36], [1.148, 3.541, 17.064], [6.293, 7.576, 16.755], [1.042, 9.199, 17.785], [1.666, 0.095, 15.517], [5.211, 8.018, 14.837], [4.174, 0.915, 16.946], [4.933, 4.155, 14.962], [7.878, 2.627, 16.77], [7.942, 9.589, 16.965], [3.928, 2.715, 18.78], [4.22, 9.654, 15.324], [5.329, 0.692, 13.032], [2.245, 4.625, 14.328]]}, "structure_after_r2SCAN": {"cell_angstrom": [10.5, 10.5, 28.0], "elements": "O Si O O O O O O Si Si O O O Si O O O Si O O Si O O O Si Si O Si Si Si Si O O O O O O Si Si O Si O Si O O O O O Si Si O O O Si O O O Si O O Si O Si O O Si Si O O O O O Hf O O O Hf O O O O O O O O O Hf O Hf O O O O O O O Hf O O O O O Hf O Hf O O O Hf O Hf Hf Hf O O O Hf O Hf Hf O O O Hf Hf O Hf O Hf O O Hf O O O Hf O Hf Hf Hf O Hf O O O O Zr O Zr Yb Yb O O O O", "tags": "11000011000111110101000110110001100010001001010111000100100101010110100021211122221122221212212211122111121222221212111121122122212211111212211111111111111", "positions_angstrom": [[7.671, 5.042, 14.226], [0.657, 1.34, 9.538], [7.84, 9.416, 5.93], [8.157, 5.403, 7.72], [1.144, 0.239, 6.177], [3.814, 4.537, 5.918], [7.184, 8.589, 10.236], [6.916, 0.849, 9.897], [5.002, 1.686, 6.453], [2.759, 5.348, 6.88], [5.724, 2.92, 5.707], [2.087, 2.311, 12.752], [4.938, 9.853, 10.578], [1.912, 0.759, 12.243], [6.252, 4.504, 12.372], [8.482, 9.058, 12.42], [7.448, 3.324, 9.228], [7.807, 5.093, 12.601], [1.737, 1.59, 8.299], [0.73, 0.056, 13.071], [8.158, 5.497, 6.092], [0.932, 2.723, 5.979], [3.029, 6.828, 6.299], [9.523, 4.961, 9.974], [8.372, 8.031, 11.174], [9.995, 9.21, 8.983], [9.756, 8.346, 10.355], [10.175, 3.987, 11.123], [6.322, 9.556, 6.496], [4.019, 7.942, 6.914], [8.679, 4.283, 8.77], [5.165, 5.552, 10.294], [8.087, 6.511, 11.782], [1.177, 5.092, 6.779], [6.14, 9.698, 8.114], [0.122, 8.522, 5.934], [3.938, 7.72, 16.719], [4.744, 5.787, 8.776], [5.435, 4.437, 6.161], [9.903, 0.354, 9.032], [5.046, 4.262, 11.278], [5.652, 0.36, 5.836], [0.051, 3.935, 6.557], [3.694, 4.266, 12.136], [9.838, 3.474, 7.952], [5.233, 2.897, 10.44], [8.956, 8.503, 7.97], [1.584, 0.648, 10.656], [8.286, 8.923, 13.986], [6.254, 2.226, 9.356], [4.578, 7.365, 8.351], [5.369, 8.294, 6.082], [9.338, 4.465, 5.603], [4.748, 9.945, 12.202], [8.583, 6.984, 5.692], [2.973, 9.179, 6.824], [-0.015, 2.589, 10.36], [1.333, 9.26, 6.781], [5.412, 1.902, 7.998], [1.013, 4.516, 11.868], [9.041, 8.372, 6.348], [3.194, 10.311, 12.487], [1.845, 1.586, 6.679], [8.928, 3.986, 12.193], [5.596, 4.886, 7.723], [2.233, 3.934, 12.819], [6.298, 9.842, 9.708], [3.397, 1.702, 6.27], [7.722, 7.451, 14.375], [3.217, 5.222, 8.463], [0.969, 8.95, 8.338], [6.674, 5.241, 5.463], [6.844, 7.814, 21.904], [2.276, 0.905, 17.861], [10.801, 6.075, 22.277], [2.018, 7.762, 14.704], [5.877, 0.842, 18.262], [9.674, 0.877, 16.601], [2.743, 9.572, 22.324], [5.548, 9.563, 22.274], [3.061, 4.316, 20.5], [10.842, 4.327, 20.314], [4.26, 9.575, 18.633], [6.632, 4.754, 16.588], [2.743, 6.066, 22.318], [8.317, 0.817, 20.513], [6.843, 0.815, 21.9], [7.989, 9.568, 22.33], [10.707, 4.425, 18.035], [10.848, 0.818, 20.317], [7.104, 9.765, 14.691], [10.793, 2.579, 22.268], [3.067, 0.816, 20.509], [1.428, 6.12, 17.285], [5.598, 7.808, 20.316], [8.32, 7.821, 20.52], [3.234, 9.773, 16.814], [4.675, 6.108, 14.659], [5.175, 8.498, 12.842], [5.59, 4.313, 20.308], [2.737, 2.571, 22.319], [4.335, 2.531, 14.773], [1.066, 9.558, 14.703], [9.798, 2.593, 18.631], [3.103, 2.395, 16.572], [10.85, 7.832, 20.324], [9.324, 4.563, 16.607], [8.314, 4.322, 20.507], [4.181, 6.066, 20.791], [7.984, 2.568, 22.319], [9.432, 6.071, 20.804], [1.593, 4.32, 21.897], [2.758, 6.18, 15.605], [5.596, 0.81, 20.313], [9.764, 9.563, 18.642], [5.546, 6.059, 22.269], [5.425, 7.897, 18.189], [9.6, 9.269, 14.836], [10.752, 7.672, 18.084], [8.089, 6.103, 15.976], [5.542, 2.566, 22.266], [9.342, 7.537, 16.732], [9.715, 6.069, 18.797], [1.599, 7.821, 21.907], [1.594, 0.82, 21.902], [4.748, 6.052, 18.724], [4.183, 9.567, 20.796], [7.989, 6.064, 22.328], [9.427, 2.572, 20.794], [4.084, 4.291, 16.555], [10.799, 9.579, 22.288], [4.178, 2.567, 20.79], [6.902, 2.634, 14.891], [7.058, 0.787, 16.622], [6.779, 9.491, 18.371], [5.752, 0.929, 14.876], [6.817, 2.682, 18.287], [6.839, 4.316, 21.896], [10.848, 0.817, 18.159], [9.436, 9.572, 20.808], [3.068, 7.819, 20.512], [5.415, 4.207, 18.178], [1.419, 3.277, 17.004], [6.661, 7.453, 16.664], [1.298, 9.103, 17.042], [2.27, 0.458, 15.395], [5.529, 7.981, 14.725], [4.586, 0.947, 16.743], [5.554, 4.161, 14.823], [8.254, 2.593, 16.65], [8.343, 9.585, 16.843], [4.227, 2.625, 18.606], [4.595, 9.644, 15.223], [5.614, 0.614, 12.911], [2.221, 4.696, 14.264]]}, "run_times": ["melt and quench of 2 cells with the learned potential PET-MAD, 64 runs (155 atoms): 2,494 to 3,785 s each on 4 vCPUs (AMD EPYC, Intel Xeon).", "r²SCAN relaxation in VASP, 128 runs (155 atoms): 905 to 5,719 s each on 16 vCPUs (AMD EPYC, Intel Xeon).", "HSE06 single point in VASP, 4 runs (155 atoms): 1,157 to 1,692 s each on 16 vCPUs (AMD EPYC, Intel Xeon)."]}